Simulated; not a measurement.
{"formula": "V2O5", "space_group": "C2/c", "property": "barrier to an ion's migration", "of": {"ion": "O", "charge": -2, "mechanism": "vacancy", "path": "the easiest"}, "method": {"name": "HSE06 in a supercell, on paths from nudged elastic bands in the learned potential PET-MAD", "program": "The DFT code, with UPET 0.3.1 and ASE 3.30 for the paths", "known_error": "In our tests on 21 barriers of charged defects in insulators, nearly all of them vacancies, HSE06 missed the measured one by 0.16 eV on average and was too low in 17, where r²SCAN missed by 0.13 eV."}, "notes": ["The barrier is the least energy, above the lowest form of one isolated vacancy, at which the hops that were found join into an endless path. The energy to make the vacancy, its binding to other defects, and zero-point motion are left out.", "The supercell has 84 atoms and repeats every 9.9 Å, with the crystal's lattice held. The vacancy is made by removing O²⁻, against a uniform background charge, so no polaron goes with it. The lattice is r²SCAN's, and HSE06's own could give another barrier. The potential has no notion of charge, so its own energies may be those of another charge.", "The potential's own figures and the size corrections come from structures that the learned potential PET-MAD relaxed and DFT didn't. The potential was trained on r²SCAN, and has no notion of charge.", "Each energy has its own size correction, for the strain between the defect and its periodic copies, which the potential finds in a cell of 252 atoms. By a sum over point charges, the charge's interaction with its copies makes the barrier too high by about 0.4 eV divided by the static permittivity, which wasn't calculated.", "HSE06 samples the supercell's whole zone with one special k-point.", "An element's sites are numbered in the order in which the structure lists them.", "The search follows a limited number of forms and hops, and can miss a lower path.", "Fixed settings of the search for hops, unless a run says otherwise: BFGS relaxes the defect's forms to 0.015 eV/Å or for 150 steps, whichever comes first. Each hop is first relaxed halfway along, in up to 5 of the roomiest ways past the atoms in between. Only hops that may bear on a barrier, and a few more, get a band, by one of those ways. Another way gets one only if its middle lies below that band's top, so a lower way can be missed. A band starts with 5 to 9 images between its ends, and has springs of 1 eV/Å² and the improved tangent. FIRE moves it to 0.3 eV/Å or for 25 steps, and then, with its top image climbing and looser limits for the others, to 0.04 eV/Å or for 80 steps. A band that passes a resting place is split there. A top image that hasn't settled is then moved on its own, by BFGS. A hop is given up if its ends relax to other places, if over 0.12 eV/Å is left on its top image, or if an atom jumps over 2.2 Å between images. In a larger cell BFGS relaxes each form and saddle to 0.01 eV/Å or for 110 steps, with a saddle kept from moving along its band. Any band still running 120 minutes into the search is stopped, and so is any relaxation at 180 minutes.", "Fixed settings of DFT's correction of a hop: it takes up to 10 quasi-Newton steps, which start from the potential's force constants and move no atom over 0.2 Å. They end once the next is predicted to change the energy by under 0.02 eV, or 0.06 after the last that is allowed, and that change is added. A saddle whose first forces reach 0.15 eV/Å (rms) is also tested by a step off it, if any step is left. HSE06 takes its own such steps after the semilocal functional's, from that one's geometry and force constants wherever it has settled the cell.", "The remaining notes are on the crystal's structure and ground state.", "A real form can lie above another if it is made at high pressure or temperature. DFT can also misrank two forms, as r²SCAN puts rutile above anatase, and hcp Co above bcc.", "The gap in r²SCAN is typically 20 to 30% too narrow, by our tests."], "caution": "The crystal's structure or ground state is in some doubt; see the notes after the results.", "values": {"barrier_eV": 0.72, "path_crosses_the_crystal": "along c", "hops_calculated_in_DFT": [{"between": "O2 and O2", "length_Å": 2.73, "direction": "in the bc plane", "saddle_above_the_lowest_form_eV": 0.72}], "neighbours_of_the_moving_ion": {"at_the_limiting_saddle": "1 V at 1.58 Å", "nearest_other_atom_there": "O at 2.45 Å", "nearest_V_there_had_they_not_moved": "1.46 Å", "nearest_V_when_it_is_on_its_lattice_site": "1 at 1.63 Å"}, "size_correction_in_the_barrier_eV": -0.01, "by_the_learned_potential_alone": {"barrier_eV": 0.91, "energies_along_the_limiting_hop_without_size_correction_eV": [0.0, 0.6, 0.92, 0.89, 0.76, 0.35, 0.02], "limiting_hop_bows_by_Å": 0.0}}, "structure": {"cell": {"a": 11.847, "b": 4.647, "c": 5.344, "beta": 103.82}, "sites": [["V", "8f", 0.1413, 0.239, 0.2401], ["O", "4e", 0, 0.1146, 0.25], ["O", "8f", 0.1094, 0.4378, 0.9822], ["O", "8f", 0.2039, 0.0679, 0.6327]], "relaxed_in": "r²SCAN", "starting_structure": "a calculated one from the Materials Project"}, "ground_state": {"method": "r²SCAN", "program": "dft", "energy_above_hull_meV_per_atom": 49, "magnetic_order": "none"}, "notes_on_the_results": {"notes": ["As the potential relaxes it, without DFT, the vacancy is lowest at O2. It is 0.50 eV higher at O3 and 0.64 eV higher at O1.", "For comparison, r²SCAN by the DFT code puts the limiting saddle 0.91 eV above the same form of the vacancy, with the same correction for the cell's size, where HSE06 has 0.72.", "On the vacancy as r²SCAN had relaxed it, HSE06 found forces of 0.70 eV/Å (rms), and took 2 steps, which moved atoms by up to 0.06 Å. On the saddle as r²SCAN had relaxed it, HSE06 found forces of 0.71 eV/Å (rms), and took 2 steps, which moved atoms by up to 0.24 Å.", "Of 22 candidate hops, the potential has a finished band for 9. With no correction for the cell's size, it has the limiting hop's top at 0.92 eV. The lowest hops that this calculation left to the potential are one from O2 to O1, of 2.62 Å, with its top at 0.94 eV; one from O2 to O3, of 2.64 Å, at 1.05 eV; one from O2 to O3, of 2.51 Å, at 1.12 eV. Those with no finished band include one from O3 to O1, of 2.77 Å along ⟨2 2 −1⟩, whose roughly relaxed middle lies at 1.69 eV.", "HSE06's barrier was sought only for the easiest path. In the semilocal functional, the easiest path takes 0.91 eV, and joining hops into one network in all three directions takes 1.05 eV, by a calculation that rests partly on structures which only the potential relaxed.", "In the supercell the potential has 0.92 eV for the saddle that limits its own easiest path, and on the same structures, with no atom moved, a second potential, PET-OMat, has 1.14 eV.", "The remaining notes are on the crystal's structure and ground state.", "The crystal lies 49 meV per atom above another structure of this formula, one from our own calculations in space group P4/n.", "Another structure of this formula, a measured one (COD 2020756) in space group Pmmn, lies 37 meV per atom below the crystal."]}, "run_times": {"this_property": ["HSE06 single point, 8 runs: from 12 s (14 atoms, 48 k-points) to 1.9 min (83 atoms, 1 k-point, charged cell) on 16 vCPUs, summing to 6.8 min.", "r²SCAN single point, 6 runs: from 7 s (14 atoms, 48 k-points) to 23 s (83 atoms, 1 k-point, charged cell) on 4 vCPUs (AMD EPYC), summing to 1.8 min.", "The learned potential PET-MAD, relaxations and nudged elastic bands for a vacancy's hops, then single points of the smaller cell in PET-OMat (83 atoms, at least 9 paths, minima and saddles relaxed again with 251 atoms): 16 min on 16 vCPUs (AMD EPYC).", "The learned potential PET-MAD, finite-difference Hessian to precondition DFT's steps, 2 runs (83 atoms): 1.9 to 2.0 min each on 4 vCPUs (AMD EPYC).", "Together these used 6.4 vCPU-hours."]}}